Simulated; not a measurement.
{"formula": "Hf2Rh3Al", "space_group": "P-3m1", "property": "orbital make-up of the electronic states", "method": {"name": "r²SCAN, with Löwdin's projections of the states", "program": "our DFT code", "known_error": "In our tests on 61 crystals, our DFT code and VASP agreed within 0.05 eV on a centre and 1 point on a share nine times in ten, but another choice of orbitals often changes a share by 10 to 60% of itself, and typically moves a centre by 0.1 eV, or by 0.3 for an early metal's d and 0.7 for a metal's p."}, "notes": ["Our DFT code projects the states on free atoms' orbitals, made orthogonal by Löwdin's method, and our own script averages over energy, so counts and shares are approximate.", "A shell's centre is the mean energy of the middle 80% of its filled states, over all its element's atoms, and its marks are the means around their 10% and 90% points. Its count includes its share of the bonds, so a formally empty shell has one too.", "Energies are from the Fermi level, and states are counted down to −12 eV, or −17 for Hf 5d and Al 3p. A shell may have gaps between its marks, so its centre is a mean and needn't be a level. Weight in a distant band can pull a mark far out, and the centre too.", "Densities of states are of both spins, and are converged to about 5%, except beside narrow peaks and in dips. Those at the Fermi level are averaged over about 0.1 eV, so beside a steep edge they take in its tail.", "The rest of the states lies in shells that aren't named, such as most elements' outer s, or in no orbital, as between the atoms. Most metals' empty p shells aren't projected on, so their neighbours' counts and shares take in part of that weight.", "These states are calculated without spin–orbit coupling, which would split Hf 5d."], "values": {"filled_shells": {"Hf 5d": {"electrons_per_atom": 2.8, "centre_eV": -3.31, "lower_mark_eV": -5.5, "upper_mark_eV": -0.6}, "Rh 4d": {"electrons_per_atom": 8.3, "centre_eV": -3.37, "lower_mark_eV": -5.0, "upper_mark_eV": -1.8}, "Al 3p": {"electrons_per_atom": 2.2, "centre_eV": -3.92, "lower_mark_eV": -6.1, "upper_mark_eV": -0.8}}, "states_at_the_fermi_level_per_eV_per_atom": 0.53, "mean_states_per_eV_per_atom_in_ranges_from_the_fermi_level": {"−1.5 to 0 eV": 0.41, "−0.3 to 0 eV": 0.6, "0 to 0.3 eV": 0.63, "0 to 1.5 eV": 0.64}, "shares_at_the_fermi_level_percent": {"Rh 4d": 48, "Hf 5d": 28, "Al 3p": 9, "the rest": 15}, "states_at_the_fermi_level_per_eV_per_atom_of_its_element": {"Hf 5d": 0.45, "Rh 4d": 0.51, "Al 3p": 0.28}}, "structure": {"cell": {"a": 4.454, "c": 11.192}, "sites": [["Hf", "1a", 0, 0, 0], ["Hf", "1b", 0, 0, 0.5], ["Hf", "2d", "1/3", "2/3", 0.1767], ["Rh", "2c", 0, 0, 0.2593], ["Rh", "2d", "1/3", "2/3", 0.4207], ["Rh", "2d", "1/3", "2/3", 0.8919], ["Al", "2d", "1/3", "2/3", 0.6601]], "relaxed_in": "r²SCAN", "starting_structure": "a calculated one from the Alexandria database"}, "ground_state": {"method": "r²SCAN", "program": "our DFT code", "energy_above_hull_meV_per_atom": 52, "magnetic_order": "none"}, "notes_on_the_results": {"notes": ["Within 1.5 eV of the Fermi level the density of states, per eV and atom and averaged over about 0.1 eV, is highest (0.83) at the upper end of that range. Within 1.5 eV of the Fermi level it is lowest (0.13) at −0.75 eV."]}, "run_times": {"this_property": ["Our DFT code, r²SCAN single point with density of states (12 atoms, 324 k-points, 1,734-point k-mesh for the density of states): 46 s on 16 vCPUs (Intel Xeon)."]}}